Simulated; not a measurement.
{"material": "amorphous Al₇₀Zr₂₄Si₆ oxynitride with 50% N", "nominal_atomic_percent": {"Al": 30.17, "N": 28.45, "O": 28.45, "Si": 2.59, "Zr": 10.34}, "how_its_cells_were_made": "The learned potential PET-MAD-S 1.6 cooled 6 melts of about 101 atoms (starting temperature 3400 to 4100 K) at 76 to 89 K/ps, with its pressure corrected to DFT's, to 45% of their starting temperature, and then to 300 K in a few ps. VASP, in r²SCAN+rVV10 without spin, then relaxed each glass's atoms and volume at 0 K. Springs kept the hot anions from pairing. So fast a quench leaves more disorder than a real glass has, and the composition may really crystallise or unmix.", "cell": "Number 3 of 6. One cell's values scatter about the glass's.", "atoms_in_the_cell": {"Al": 30, "N": 28, "O": 29, "Si": 3, "Zr": 10}, "structure": {"method": "A learned potential's quench, last relaxed in r²SCAN+rVV10 by our DFT code.", "cubic_cell_side_angstrom": 10.494, "positions_angstrom": {"Al": [[6.9, 3.4, 3.72], [0.62, 0.07, 4.27], [9.18, 7.9, 3.31], [8.09, 8.4, 1.06], [6.41, 8.84, 8.93], [3.8, 9.81, 0.67], [4.02, 0.75, 4.98], [0.12, 8.33, 5.36], [10.17, 5.87, 0.27], [5.4, 1.05, 2.38], [2.29, 2.07, 2.69], [9.42, 9.42, 9.02], [0.38, 3.03, 0.7], [2.47, 2.05, 8.99], [8.95, 5.37, 2.5], [9.59, 2.47, 5.05], [4.71, 5.56, 3.25], [7.43, 2.91, 1.14], [4.03, 3.44, 0.74], [5.9, 8.6, 3.38], [8.43, 6.37, 8.34], [3.66, 10.34, 8.03], [7.66, 8.71, 6.31], [0.56, 0.24, 7.43], [4.76, 8.81, 6.19], [5.5, 1.14, 10.0], [7.73, 0.96, 7.78], [9.79, 5.49, 5.6], [2.77, 4.67, 8.08], [0.83, 7.27, 8.04]], "N": [[3.27, 4.63, 6.26], [7.74, 9.14, 2.8], [0.52, 6.8, 6.23], [9.01, 2.3, 0.45], [2.28, 0.92, 4.24], [9.44, 0.58, 8.29], [3.22, 8.37, 5.37], [2.91, 6.39, 3.63], [5.87, 4.2, 6.98], [5.37, 0.07, 3.92], [7.97, 8.25, 8.07], [0.79, 9.03, 8.65], [7.07, 1.81, 2.64], [4.14, 5.15, 1.51], [9.55, 1.0, 3.9], [4.72, 8.55, 8.04], [2.52, 6.51, 8.13], [7.86, 2.98, 5.22], [9.01, 6.88, 1.5], [9.48, 9.48, 0.39], [8.6, 5.19, 6.92], [5.38, 4.24, 4.24], [4.37, 8.65, 2.2], [5.86, 2.88, 0.09], [3.4, 8.16, 10.32], [0.49, 8.7, 3.54], [7.78, 2.78, 8.07], [3.74, 0.73, 9.63]], "O": [[7.5, 5.47, 9.53], [2.19, 3.46, 1.01], [4.51, 0.03, 6.51], [10.02, 6.72, 9.14], [6.6, 8.17, 0.07], [8.88, 8.41, 5.14], [7.48, 0.02, 6.27], [1.53, 3.44, 7.8], [5.91, 6.83, 2.87], [4.87, 6.16, 9.36], [10.43, 4.57, 1.86], [0.55, 9.87, 5.93], [0.12, 1.9, 6.41], [3.97, 2.05, 2.02], [3.63, 3.6, 9.26], [6.56, 0.17, 8.92], [6.2, 8.3, 5.33], [1.24, 6.64, 0.83], [2.13, 9.84, 1.42], [0.11, 3.99, 5.09], [0.92, 1.9, 9.79], [7.6, 4.3, 2.31], [0.71, 1.67, 1.93], [10.4, 4.31, 9.9], [2.18, 3.59, 3.65], [9.24, 6.15, 4.03], [5.47, 0.1, 0.92], [4.06, 2.39, 5.65], [2.24, 0.89, 7.55]], "Si": [[7.55, 3.83, 6.7], [4.74, 3.9, 5.75], [3.8, 7.34, 8.89]], "Zr": [[7.54, 0.34, 4.21], [1.11, 8.63, 0.26], [4.96, 7.06, 0.93], [1.92, 2.89, 5.66], [2.71, 8.55, 3.36], [6.01, 4.33, 9.05], [9.41, 0.76, 1.66], [2.02, 5.16, 2.21], [9.89, 2.76, 8.61], [2.54, 6.49, 5.69]]}}, "density": {"method": "The volume that VASP's r²SCAN+rVV10 gave after the learned potential's quench.", "known_error": "It was 4% from the measured density (root mean square) in 45 oxide glasses and dense films.", "g_per_cm3": 3.83}, "thermal_conductivity": {"method": "Calculated by the harmonic theory of Allen and Feldman, in r²SCAN+rVV10 without spin, by our plane-wave PAW DFT code. That relaxed the cell's atoms again at its volume, to 0.003 eV/Å, and found its force constants by perturbation theory, at 500 eV and Γ. They were interpolated to 4×4×4 wavevectors, with the long-ranged forces of the Born charges. A mode's diffusivity sums its couplings to the others by the heat flux, and we gave that sum's delta function a Gaussian's standard deviation of 1.5 meV, which is four spacings of the lower half of the modes. The modes have Bose–Einstein statistics, and the structure is frozen at every temperature. Anharmonicity, the long free paths of sound waves, any electrons' heat and a film's interfaces are left out.", "known_error": "It usually reads low, and it failed its check on films. For about 55 bulk oxide glasses at room temperature, it gave a median 0.8 of the measured value, and 0.65 to 1.1 for eight in ten. About a quarter of those were measured as diffusivities, which we multiplied by our own heat capacities. For 19 oxide and nitride films the median was 0.8 too, but that range was 0.5 to 1.6, and it predicted the changes between one laboratory's films no better than assuming none. In–Zn and In–Ga–Zn oxides read 0.45 to 0.75, and no oxide of Hf or Zr could be checked. Other temperatures are nearly unchecked, and the cold values can be much lower still, as Si₃N₄'s was at 100 K.", "at_300_k_w_per_m_k": 1.14, "along_x_y_and_z_at_300_k_w_per_m_k": [1.11, 1.12, 1.2], "by_temperature_w_per_m_k": {"100 K": 0.444, "150 K": 0.696, "200 K": 0.891, "250 K": 1.04, "300 K": 1.14, "400 K": 1.28, "500 K": 1.36, "600 K": 1.41}}, "dielectric_response": {"method": "Perturbation theory in r²SCAN+rVV10 by our DFT code, on a shifted 2×2×2 mesh, with the ions' part from the harmonic modes at Γ. One soft mode can dominate that part in a cell.", "known_error": "These weren't themselves checked against measurements. In 356 oxide cells both constants were a median 2% above those of a method in VASP, whose static constant erred by about 25% against measured oxides. That one was 1.6 to 1.8 times too high for five of nine films with much La or Zr, and only 0.4 to 0.6 of the four highest measured constants, those of Nb₂O₅, SrTa₂O₆, LaLuO₃ and a bismuth borate.", "electronic_dielectric_constant": 4.32, "static_dielectric_constant": 13.7, "mean_born_charges_e": {"Al": 2.75, "N": -2.63, "O": -2.2, "Si": 3.15, "Zr": 4.58}}, "run_times": ["r²SCAN+rVV10 relaxation, perturbation theory with a field and Allen–Feldman sums in our DFT code (100 atoms): 355 s on 16 vCPUs (AMD EPYC)."]}